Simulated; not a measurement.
{"formula": "HoWO4Br", "space_group": "P-1", "property": "relaxed structure and formation energy", "method": {"name": "r²SCAN", "program": "our DFT code", "known_error": "On compounds of trivalent lanthanides with 4f in the core in our tests, it missed measured volumes by 1.5% and five formation enthalpies by 0.1 eV per atom on average. Its competing phases and elements may have used any of our builds. Put on one zero, their energies agreed within 0.13 meV per atom in nine of ten, but about one magnetic run in fifty ended in another state."}, "notes": ["The values with spin–orbit coupling rest on a further run, with no atom moved. All the others leave it out. In our tests on six compounds, our DFT code and VASP differed by 0.01 eV per atom on average in the coupling's effect on the formation energy.", "The hull is built from a list of measured and predicted phases of these elements, in the same method. Most of those were relaxed by a learned potential and then loosely by DFT, which in a few left the potential's cell as it was.", "A label such as Ho1 counts that element's sites, in the structure's order.", "Our list of phases has no other structure of this formula, so none was compared.", "Ho is calculated as trivalent, with its 4f electrons held in the core, so their moment and levels are left out. Its PAW file is pslibrary's, regenerated with an added f projector that was set by agreement with VASP.", "Holding 4f in the core leaves false steps in formation energy from one lanthanide to the next. In our tests against measurement, and relative to La₂O₃, the sesquioxides in plain r²SCAN are bound too weakly by 0.4 eV for each Pr, 0.25 for Nd and 0.1 for Sm, and too strongly by up to 0.1 for Tb to Er and 0.2 for Tm. Gd's and Lu's, with 4f in the valence, are 0.15 and 0.2 too weak on that scale. The steps are smaller in alloys. The energy above the hull mostly cancels these steps. A frozen 4f shell overstates the lanthanides' contraction. In our r²SCAN tests against measured cells, insulators' volumes were typically 2% too large with Pr or Nd and 1 to 2% too small with Dy to Tm, against 0.5% too large with Y, La or Lu.", "The gap in r²SCAN is usually too narrow, but the 4f levels that are left out, above all Pr's and Tb's, can really lie inside a wide gap, and make the real one narrower still.", "Its values with spin–orbit coupling are our DFT code's without it, plus the changes that VASP finds in r²SCAN, since our DFT code can't add it with our PAW files that hold 4f electrons in the core."], "structure": {"cell": {"a": 6.936, "b": 7.213, "c": 10.828, "alpha": 102.52, "beta": 108.31, "gamma": 95.06}, "sites": [["Ho", "2i", 0.1235, 0.336, 0.2348], ["Ho", "2i", 0.1674, 0.1014, 0.7317], ["W", "2i", 0.2244, 0.8168, 0.1329], ["W", "2i", 0.2676, 0.585, 0.6253], ["O", "2i", 0.0913, 0.0092, 0.1847], ["O", "2i", 0.149, 0.6283, 0.1981], ["O", "2i", 0.1572, 0.7791, 0.7033], ["O", "2i", 0.1519, 0.7369, 0.9566], ["O", "2i", 0.1607, 0.5018, 0.4467], ["O", "2i", 0.229, 0.3931, 0.6969], ["O", "2i", 0.4654, 0.3474, 0.3333], ["O", "2i", 0.5064, 0.1096, 0.7964], ["Br", "2i", 0.2359, 0.9887, 0.4786], ["Br", "2i", 0.3133, 0.2782, 0.0172]], "relaxed_in": "r²SCAN", "before_relaxation": {"source": "a calculated one from the Materials Project", "space_group": "P-1", "cell": {"a": 6.987, "b": 7.299, "c": 11.02, "alpha": 103.82, "beta": 108, "gamma": 94.29}, "sites": [["Ho", "2i", 0.1189, 0.3404, 0.2325], ["Ho", "2i", 0.1582, 0.1121, 0.7309], ["W", "2i", 0.2291, 0.8142, 0.1328], ["W", "2i", 0.2692, 0.5901, 0.6263], ["O", "2i", 0.0992, 0.0156, 0.1834], ["O", "2i", 0.1362, 0.6365, 0.2008], ["O", "2i", 0.155, 0.7897, 0.7035], ["O", "2i", 0.1577, 0.7295, 0.9554], ["O", "2i", 0.1643, 0.5022, 0.4463], ["O", "2i", 0.224, 0.403, 0.7001], ["O", "2i", 0.4602, 0.3465, 0.3306], ["O", "2i", 0.4973, 0.1226, 0.7947], ["Br", "2i", 0.2366, 0.9964, 0.4806], ["Br", "2i", 0.3088, 0.2804, 0.0182]]}}, "values": {"formation_energy_eV_per_atom": -2.76, "energy_above_hull_meV_per_atom": 0, "band_gap_eV": 2.94, "gap_is_direct": false, "least_direct_gap_eV": 3.19, "density_g_per_cm3": 6.61, "volume_Å3_per_atom": 17.67, "magnetic_order_without_4f_moments": "none", "formation_energy_with_spin_orbit_eV_per_atom": -2.741, "band_gap_with_spin_orbit_eV": 2.87, "least_direct_gap_with_spin_orbit_eV": 3.1, "dimensions_of_bonding": 3, "is_polar": false, "nearest_neighbours_Å": {"W–O": 1.76, "Ho–O": 2.22, "Ho–Br": 2.88}, "neighbours": {"Ho1": "6 O at 2.23 to 2.39 Å and 1 Br at 3.01 Å [1 more Br at 3.97 Å]", "Ho2": "4 O at 2.22 to 2.40 Å and 3 Br (2 at 2.88 and 1 at 2.91 Å) [1 more O at 3.22 Å]", "W1 and W2": "4 O at 1.76 to 1.83 Å [WO₄ tetrahedron, angles 104 to 116°]", "O1 and O3": "1 W at 1.82 to 1.83 Å and 2 Ho at 2.27 to 2.40 Å", "O2, O4, O5, O6, O7 and O8": "1 W at 1.76 to 1.78 Å and 1 Ho at 2.22 to 2.27 Å", "Br1": "2 Ho at 2.88 and 2.91 Å (107° apart)", "Br2": "2 Ho at 2.88 and 3.01 Å (135° apart)"}, "shortest_distances_of_other_pairs_Å": {"Ho–W": 3.51, "Ho–Ho": 3.74, "W–W": 3.75}, "lowest_mixture_of_other_formulas": [{"formula": "Ho2W3O12", "space_group": "C2/c", "share_of_atoms": 0.809, "formation_energy_eV_per_atom": -2.884, "structure_is_from": "the Materials Project"}, {"formula": "HoBr3", "space_group": "C2/m", "share_of_atoms": 0.191, "formation_energy_eV_per_atom": -2.157, "structure_is_by_analogy": true}], "energy_above_that_mixture_meV_per_atom": -14}, "notes_on_the_results": {"notes": ["DFT reaches this structure both by itself and after a learned potential has taken the relaxation's first steps. No distortion of lower symmetry was looked for, except any that an order of spins or orbitals brings, so the crystal may be unstable against one.", "Through its 6 O and 1 Br, Ho1 shares an edge with 1 Ho, and corners with 1 Ho and 6 W. Through its 4 O and 3 Br, Ho2 shares edges with 2 Ho, and corners with 1 Ho and 4 W. Through its 4 O, each W shares corners with 5 Ho.", "The formation energy is relative to hcp Ho (taken without spin, though weak 5d moments would lower that metal by about 20 meV per atom in r²SCAN with 4f frozen), bcc W, O₂ molecules and solid Br₂.", "No moments survive from a start with parallel spins.", "The band gap is indirect, from the zone-boundary point k = (0, 0.5, −0.5) to the zone-boundary point k = (0.5, 0, −0.5). The least direct gap lies at the zone-boundary point k = (0, 0.5, −0.5). Here k is in the reciprocal axes of the conventional cell.", "In VASP's r²SCAN, the gap with spin–orbit coupling is 2.88 eV, against 2.95 eV without it."]}, "run_times": {"relaxation_and_ground_state": ["The learned potential PET-OMat, first guess at the structure, which DFT may not use (28 atoms): 13 s on 4 vCPUs (AMD EPYC).", "Our DFT code, r²SCAN single point, 3 runs (28 atoms): from 9 s (20 k-points, spin-polarised) to 22 s (84 k-points) on 16 vCPUs (AMD EPYC), summing to 51 s.", "Our DFT code, r²SCAN relaxation, 2 runs (28 atoms): 15 s (12 k-points, 7 steps) and 31 s (24 k-points, 11 steps) on 16 vCPUs (AMD EPYC).", "Our DFT code, r²SCAN single point with band energies, 3 runs (28 atoms, 24 k-points): from 12 s (bands at 30 k-points) to 33 s (bands at 108 k-points) on 16 vCPUs (AMD EPYC), summing to 69 s."]}}